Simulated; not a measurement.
{"formula": "HfZrO4", "space_group": "P2_1", "property": "effective masses", "method": {"name": "r²SCAN without spin–orbit coupling or phonons, as the bare bands' conductivity masses, averaged over each edge's carriers at 300 K", "program": "The DFT code and BoltzTraP2 26.3.1", "known_error": "In our tests against HSE06 with spin–orbit coupling, r²SCAN's mean masses were 8% off for the electrons of 12 semiconductors and 13% off for the holes of nine, which were mostly too light."}, "notes": ["A carrier's mass is the harmonic mean over directions.", "The distance to the next band is the least at one k-point, among the states within 0.1 eV of the edge.", "Coordinates of k are in the reciprocal axes of the conventional cell.", "The remaining notes are on the crystal's structure and ground state.", "The gap in r²SCAN is typically 20 to 30% too narrow, by our tests."], "structure": {"cell": {"a": 5.051, "b": 5.078, "c": 5.267, "beta": 90.03}, "sites": [["Hf", "2a", 0.2324, 0, 0.032], ["Zr", "2a", 0.2341, 0.5011, 0.4687], ["O", "2a", 0.0367, 0.2498, 0.7327], ["O", "2a", 0.0386, 0.7501, 0.7709], ["O", "2a", 0.428, 0.1387, 0.3662], ["O", "2a", 0.4338, 0.6433, 0.133]], "relaxed_in": "r²SCAN", "starting_structure": "an ordered model of a disordered alloy, made by putting other elements into a structure from the Materials Project or the Crystallography Open Database and relaxing it with the learned potential PET-OMat"}, "values": {"electron_mass_mₑ": 2.6, "electron_masses_by_direction_mₑ": {"along b": 1.7, "at 21° from a": 2.8, "at 21° from the normal to the ab plane": 4.4}, "electron_density_of_states_mass_mₑ": 7.0, "effective_density_of_conduction_states_at_300_K_per_cm3": 4.6e+20, "conduction_bottom_at": "near k = (0.44, 0.35, 0.28)", "distance_to_the_next_conduction_band_eV": 0.0, "hole_mass_mₑ": 2.2, "hole_masses_by_direction_mₑ": {"at 2° from the normal to the ab plane": 1.2, "along b": 2.7, "at 2° from a": 7.6}, "hole_density_of_states_mass_mₑ": 2.7, "effective_density_of_valence_states_at_300_K_per_cm3": 1.1e+20, "valence_top_at": "Γ", "distance_to_the_next_valence_band_eV": 0.05}, "ground_state": {"method": "r²SCAN", "program": "dft", "energy_above_hull_meV_per_atom": 19, "magnetic_order": "none"}, "run_times": {"this_property": ["r²SCAN single point with band energies, 2 runs (12 atoms, 90 k-points): 11 s (bands at 1 k-point) and 21 s (bands at 109 k-points) on 4 vCPUs (AMD EPYC).", "r²SCAN single point with band energies, 4 runs (12 atoms, 90 k-points): from 11 s (bands at 256 k-points) to 16 s (bands at 320 k-points) on 16 vCPUs (AMD EPYC), summing to 57 s.", "BoltzTraP2, band interpolation and Boltzmann transport (12 atoms, 8 bands, 611 irreducible k-points): 8 s on 4 vCPUs (Intel Xeon).", "Together these used 18 vCPU-minutes."]}}